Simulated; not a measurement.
{"formula": "MgAu12Zn6", "space_group": "R-3", "property": "orbital make-up of the electronic states", "method": {"name": "r²SCAN, with Löwdin's projections of the states", "program": "our DFT code", "known_error": "In our tests on 61 crystals, our DFT code and VASP agreed within 0.05 eV on a centre and 1 point on a share nine times in ten, but another choice of orbitals often changes a share by 10 to 60% of itself, and typically moves a centre by 0.1 eV, or by 0.3 for an early metal's d and 0.7 for a metal's p."}, "notes": ["Our DFT code projects the states on free atoms' orbitals, made orthogonal by Löwdin's method, and our own script averages over energy, so counts and shares are approximate.", "A shell's centre is the mean energy of the middle 80% of its filled states, over all its element's atoms, and its marks are the means around their 10% and 90% points. Its count includes its share of the bonds, so a formally empty shell has one too.", "In our tests against measurement (in arXiv:1505.05245 and arXiv:2007.11150), r²SCAN put the d states of Zn and Cd 1.6 to 3.2 eV too high.", "Energies are from the Fermi level, and states are counted down to −12 eV, or −17 for Zn 3d. A shell may have gaps between its marks, so its centre is a mean and needn't be a level. Weight in a distant band can pull a mark far out, and the centre too.", "Densities of states are of both spins, and are converged to about 5%, except beside narrow peaks and in dips. Those at the Fermi level are averaged over about 0.1 eV, so beside a steep edge they take in its tail.", "These states are calculated without spin–orbit coupling, which would split Au 5d."], "caution": "Some of these results are doubtful; see the notes after them.", "structure": {"cell": {"a": 12.41, "c": 7.017}, "sites": [["Mg", "3a", 0, 0, 0], ["Au", "18f", 0.0027, 0.1379, 0.3381], ["Au", "18f", 0.0633, 0.5068, 0.6729], ["Zn", "18f", 0.0275, 0.7493, 0.3239]], "relaxed_in": "r²SCAN", "starting_structure": "a calculated one from the Alexandria database"}, "values": {"filled_shells": {"Au 5d": {"electrons_per_atom": 9.8, "centre_eV": -4.87, "lower_mark_eV": -6.8, "upper_mark_eV": -3.1}, "Zn 3d": {"electrons_per_atom": 10.0, "centre_eV": -7.81, "lower_mark_eV": -8.2, "upper_mark_eV": -6.8}}, "states_at_the_fermi_level_per_eV_per_atom": 0.28, "mean_states_per_eV_per_atom_in_ranges_from_the_fermi_level": {"−1.5 to 0 eV": 0.27, "−0.3 to 0 eV": 0.28, "0 to 0.3 eV": 0.26, "0 to 1.5 eV": 0.24}, "shares_at_the_fermi_level_percent": {"Au 5d": 17, "Zn 3d": 1, "the rest": 82}, "states_at_the_fermi_level_per_eV_per_atom_of_its_element": {"Au 5d": 0.075, "Zn 3d": 0.005}}, "ground_state": {"method": "r²SCAN", "program": "our DFT code", "energy_above_hull_meV_per_atom": 23, "magnetic_order": "none"}, "notes_on_the_results": {"notes": ["Within 1.5 eV of the Fermi level the density of states, per eV and atom and averaged over about 0.1 eV, is highest (0.31) at −1.45 eV. Within 1.5 eV of the Fermi level it is lowest (0.21) at +0.85 eV.", "The rest of the states lies in shells that aren't named, such as most elements' outer s, or in no orbital, as between the atoms. At the Fermi level it is so large that the named shells are a poor description. Most metals' empty p shells aren't projected on, so their neighbours' counts and shares take in part of that weight."]}, "run_times": {"this_property": ["Our DFT code, r²SCAN single point with density of states (19 atoms, 6×6×6 k-mesh, 11×11×11 k-mesh for the density of states): 42 s on 16 vCPUs (AMD EPYC)."]}}